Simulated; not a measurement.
{"formula": "Sr2MgAl3", "space_group": "R-3m", "property": "Bader charges", "method": {"name": "r²SCAN, with Bader's analysis of the density", "program": "our DFT code", "known_error": "In our tests on over 100 crystals, our DFT code's and VASP's mean charges of an element differed by 0.01 e in the median, and by about 0.3 e at most, in perchlorates, where our DFT code's match a calculation with all the electrons."}, "notes": ["A Bader charge is not an oxidation state: in a salt it's usually smaller, and in an alloy it also counts how the atoms share the space.", "Our own script averages the atoms' charges, and gives any maximum of the density on a bond between two like atoms of a non-metal or metalloid to those atoms.", "Electrons between the atoms, as in an electride, count as an atom's unless the density has a maximum there."], "structure": {"cell": {"a": 5.99, "c": 14.544}, "sites": [["Sr", "6c", 0, 0, 0.3783], ["Mg", "3a", 0, 0, 0], ["Al", "9d", 0.5, 0, 0.5]], "relaxed_in": "r²SCAN", "starting_structure": "a calculated one from the Alexandria database"}, "values": {"mean_charges_e": {"Sr": 1.21, "Mg": 1.19, "Al": -1.2}, "mean_basin_volumes_Å3": {"Sr": 20.7, "Mg": 10.3, "Al": 33.0}}, "ground_state": {"method": "r²SCAN", "program": "our DFT code", "energy_above_hull_meV_per_atom": 29, "magnetic_order": "none"}, "run_times": {"this_property": ["Our DFT code, r²SCAN single point with Bader charges (6 atoms, 676 k-points): 11 s on 4 vCPUs (AMD EPYC)."]}}